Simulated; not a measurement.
{"formula": "RuBr3Cl", "space_group": "Cmcm", "property": "effective masses", "method": {"name": "r²SCAN+rVV10 without spin–orbit coupling or phonons, as the bare bands' conductivity masses, averaged over each edge's carriers at 300 K", "program": "The DFT code and BoltzTraP2 26.3.1"}, "notes": ["A carrier's mass is the harmonic mean over directions.", "The distance to the next band is the least at one k-point, among the states within 0.1 eV of the edge.", "The masses are averaged over magnetic domains.", "The moments are held in their order, which a real crystal may have lost at 300 K. Another order, even of nearly the same energy, can halve or double a heavy mass.", "The remaining notes are on the crystal's structure and ground state.", "Without a U, the gap in r²SCAN+rVV10 of a compound with moments on an open d shell can be several times too narrow.", "r²SCAN+rVV10 can choose the wrong magnetic order, or give one to a crystal that really has none."], "caution": "Some of these results are doubtful; see the notes after them.", "values": {"electron_mass_mₑ": 5.0, "electron_masses_by_direction_mₑ": {"along b": 2.7, "along c": 6.5, "along a": 12}, "electron_density_of_states_mass_mₑ": 6.7, "effective_density_of_conduction_states_at_300_K_per_cm3": 4.3e+20, "distance_to_the_next_conduction_band_of_its_spin_eV": 0.0, "hole_mass_mₑ": 3.8, "hole_masses_by_direction_mₑ": {"along c": 1.5, "along a": 11, "along b": 19}, "hole_density_of_states_mass_mₑ": 10, "effective_density_of_valence_states_at_300_K_per_cm3": 8.4e+20, "distance_to_the_next_valence_band_of_its_spin_eV": 0.0}, "structure": {"cell": {"a": 8.76, "b": 8.086, "c": 7.417}, "sites": [["Ru", "4c", 0, 0.0015, 0.25], ["Br", "4c", 0, 0.2981, 0.25], ["Br", "8e", 0.1948, 0, 0], ["Cl", "4c", 0, 0.7205, 0.25]], "relaxed_in": "r²SCAN+rVV10", "starting_structure": "a calculated one from the Alexandria database"}, "ground_state": {"method": "r²SCAN+rVV10", "program": "dft", "energy_above_hull_meV_per_atom": 0, "magnetic_order": "antiferromagnetic"}, "notes_on_the_results": {"notes": ["The gap of these bands, 0.84 eV, is well under HSE06's, 1.65, so their edges may be other states than the real ones, or have other shapes.", "The magnetic cell is twice as large as the crystal's primitive cell. That folds the bands, so the next band can be the same one, brought from another wavevector.", "The remaining notes are on the crystal's structure and ground state.", "In its magnetic order, a distortion shifts atoms by up to 0.01 Å, which is averaged out in the structure that is given.", "The ground state leaves out spin–orbit coupling, which is strong on Ru, and can change or remove the moments, and with them the order and any gap."], "on_the_method": {"known_error": "We have no test on magnets or on bands as narrow as its electrons' and holes', whose masses depend strongly on the functional, and whose real carriers often hop as small polarons."}}, "run_times": {"this_property": ["r²SCAN+rVV10 single point with band energies, 6 runs (20 atoms, 96 k-points, spin-polarised): from 17 s (bands at 37 k-points) to 2.6 min (bands at 320 k-points) on 16 vCPUs, summing to 7.4 min.", "BoltzTraP2, band interpolation and Boltzmann transport (20 atoms, 24 bands, 531 irreducible k-points): 6 s on 4 vCPUs (AMD EPYC).", "Together these used 2.0 vCPU-hours."]}}